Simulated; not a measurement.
{"film": "amorphous CaMgSi₂O₆", "guest": "Nb", "charge": "+3", "method": "Plane-wave PAW DFT in our DFT code, at Γ, in fixed periodic cells with one added atom of the guest. Many starts were proposed by a learned potential, and r²SCAN found every structure here, with a cutoff of 330 eV, coarse grids and a held total spin. Energies are single points at those structures, with a free spin and the program's search for lower electronic states, in r²SCAN, r²SCAN+rVV10 and PBEsol at 570 eV, and in HSE06 and DD-PBE0 at 510 eV. (The cutoffs are smooth, and the program's warnings quote their upper ends, 10% higher.) Another method may prefer another site, spin or path than r²SCAN's. DD-PBE0 is PBE0 with 1/ε∞ of exact exchange, here 0.38. A full shell with a wide gap was tested for a magnetic state only in r²SCAN. There is no spin–orbit coupling, and no thermal or zero-point term. A cell's highest filled and lowest empty Kohn–Sham levels are given where they lie at the guest, shifted for its images, which can put them outside the gap.", "cells": "The film is modelled by 6 periodic cells, with no surface, which were chosen from 8 for a low energy, a wide gap and few dangling bonds. First the learned potential PET-MAD-S 1.6 quenched them from the melt at a median rate of about 70 K/ps, with springs to keep hot anions from pairing. r²SCAN, in an earlier build of our DFT code, then aged each by keeping whichever of over 100 local disturbances lowered it, and r²SCAN+rVV10 relaxed it to zero stress. This record uses 2 of them.", "check_against_measurements": "This film and charge haven't been checked. In the method's main check, which it missed, singly charged ions' barriers in SiO₂ and As₂Se₃ were about a quarter too low. Six looser comparisons were from 56% too low to 31% too high, and four disputed or doubtful measurements were missed by factors of 2 to 9.", "known_errors": "Cells' barriers scatter by a median 21% of their mean. A missed chain leaves a barrier too high, and a missed site too low. Searched twice as hard from another seed, 11 barriers under 2.8 eV moved by a mean of 7% (37% at worst). Higher ones are usually too high: 11 moved by a mean of 12% (39% at worst), mostly downwards. The RPA, at r²SCAN's structures, differed from 113 full shells' barriers by a mean of 4%, and VASP's r²SCAN from 14 barriers by 1%. In cells four times as large, 9 barriers at charge +1 moved by a mean of 1.4%, and 3 other saddles weren't found again. Real films have rarer and deeper traps, and other defects, than a few small cells do.", "film_alone": {"atoms_in_a_cell": {"Ca": 11, "Mg": 11, "O": 66, "Si": 22}, "density_g_per_cm3": 2.88, "r²SCAN_permittivity_at_Γ_as_a_median_of_three_cells": {"static": 7.91, "optical": 2.63}, "gap_at_Γ_eV": {"r²SCAN": 4.8, "r²SCAN+rVV10": 4.7, "PBEsol": 4.13, "HSE06": 5.9, "DD-PBE0": 7.95}}, "definitions": "A cell's barrier is the highest top on the lowest chain of hops found that takes the guest from its lowest site to a site at least 10 Å away, and counts from the lowest site. The search, in r²SCAN, pulled the guest from the low sites in many directions, ran elastic bands between some of them, converged the saddles that mattered, and relaxed to both sides of each. The other methods were run only at the first site and r²SCAN's one or two highest tops, so they can miss their own highest. It's that atom's own barrier, with no field and no other defect. The charge is the whole cell's, and the barrier has no correction for its images. The film's strain energy is that of its atoms as they stand, with the guest taken away, over the untouched film. Its lasting change compares the last site with the first, each emptied and relaxed. Two of the film's atoms count as bonded up to 0.33 Å over their covalent radii's sum, unless both are Si, Ge, B or P and they share two or more N, O or C neighbours. A bond is listed as broken or made only if their distance also changes by over 0.5 Å, and a metal's contacts with metals, Si or Ge aren't listed.", "this_charge's_mean_energy_over_the_stablest_at_mid-gap_eV": {"r²SCAN": 0.0, "HSE06": 0.0}, "mean_barrier_eV": {"r²SCAN": 3.44, "r²SCAN+rVV10": 3.45, "PBEsol": 3.3, "HSE06": 3.5, "DD-PBE0": 3.6}, "methods_spread_percent_of_r²SCAN's": 9, "methods_agree_on_the_cells'_order": true, "rates": {"about": "log₁₀ of the rate a second of such a move, from each method's mean barrier, with an assumed prefactor of 10¹³ a second, no field, and the film and the charge unchanged. An error of 0.2 eV is 1.5 powers of ten at 400 °C.", "100 °C": {"r²SCAN": -33.5, "r²SCAN+rVV10": -33.6, "PBEsol": -31.6, "HSE06": -34.3, "DD-PBE0": -35.6, "r²SCAN's_slowest_and_fastest_cells": [-36.1, -31.0]}, "400 °C": {"r²SCAN": -12.8, "r²SCAN+rVV10": -12.8, "PBEsol": -11.7, "HSE06": -13.2, "DD-PBE0": -14.0, "r²SCAN's_slowest_and_fastest_cells": [-14.2, -11.4]}}, "by_cell": {"cell 1": {"search": "5 paths that a learned potential proposed, 414 pulls and 12 bands met 222 sites and 40 converged saddles, in 17,684 force calls, of which the last 4,124 gained little or nothing.", "barrier_eV": {"r²SCAN": 3.64, "r²SCAN+rVV10": 3.65, "PBEsol": 3.59, "HSE06": 3.66, "DD-PBE0": 3.71}, "r²SCAN": {"lowest_site": {"film's_bonds_changed": {"broken": {"Ca–O": 8, "Mg–O": 1}, "made": {"Ca–O": 5, "Mg–O": 1}}, "neighbours_Å": "O 2.08, O 2.10, O 2.11, O 2.24, O 2.24, O 2.32", "guest's_Bader_charge_e": 2.06, "cell's_moment_μB": 2.0, "guest's_Hirshfeld_moment_μB": 1.53, "highest_filled_level": {"over_the_film's_valence_edge_eV": 2.09, "share_on_the_guest": 0.67}, "lowest_empty_level": {"over_the_film's_valence_edge_eV": 3.21, "share_on_the_guest": 0.69}, "film's_strain_energy_eV": 6.17, "atoms_within_3.6_Å_of_the_guest_xyz": "O 0.74 1.93 -0.22; O 1.92 -0.74 0.45; O -0.79 -1.85 0.62; O -2.05 0.55 0.70; O 0.37 0.29 2.19; O -0.36 -0.31 -2.27; Si 1.91 -0.31 2.08; Mg -1.45 -0.81 2.47; Ca -1.12 2.22 2.09; Si -1.85 -0.97 -2.62; O -2.96 -0.29 -1.65; Si -3.36 0.55 -0.32; Ca 0.81 2.04 -2.64; Ca 1.60 -1.76 -2.49; Si -0.58 -3.44 0.79"}, "highest_top": {"distance_from_the_lowest_site_Å": 4.8, "film's_bonds_changed_since_then": {"broken": {"Ca–O": 4, "Mg–O": 2}, "made": {"Ca–O": 5, "Mg–O": 2}}, "neighbours_Å": "O 1.97, O 1.97, O 2.00", "guest's_Bader_charge_e": 1.97, "cell's_moment_μB": 2.0, "guest's_Hirshfeld_moment_μB": 1.66, "highest_filled_level": {"over_the_film's_valence_edge_eV": 0.21, "share_on_the_guest": 0.74}, "lowest_empty_level": {"over_the_film's_valence_edge_eV": 1.42, "share_on_the_guest": 0.73}, "film's_strain_energy_eV": 5.35, "atoms_within_3.6_Å_of_the_guest_xyz": "O 1.13 0.22 -1.59; O 0.00 0.63 1.87; O -1.91 -0.60 0.04; Si 0.50 -0.74 -2.78; Si 0.89 -0.60 2.72; Mg -2.00 -0.68 2.11; O 2.17 -0.95 1.85; O 0.33 -2.19 -2.09; O 2.11 2.20 1.21; O -0.96 -0.19 -3.13; O -0.40 -1.57 2.89; Si -3.16 -0.48 -1.07; Mg 0.31 2.73 2.08; Ca 2.58 2.17 -1.05"}, "hops": [{"top_eV": 2.13, "neighbours_at_the_top_Å": "O 1.96, O 1.97, O 1.99", "next_site_eV": 1.57, "neighbours_there_Å": "O 2.01, O 2.04, O 2.05, O 2.27, O 2.56", "guest_moves_Å": 2.0, "film's_largest_move_Å": 2.3, "lesser_sites_passed": 2}, {"top_eV": 2.3, "neighbours_at_the_top_Å": "O 2.02, O 2.05, O 2.10, O 2.19, O 2.69", "next_site_eV": 1.76, "neighbours_there_Å": "O 2.04, O 2.06, O 2.08, O 2.34, O 2.48", "guest_moves_Å": 1.2, "film's_largest_move_Å": 2.9, "lesser_sites_passed": 3}, {"top_eV": 2.99, "neighbours_at_the_top_Å": "O 2.02, O 2.04, O 2.05, O 2.36, O 2.55", "next_site_eV": 0.96, "neighbours_there_Å": "O 2.18, O 2.20, O 2.22, O 2.26, O 2.31, O 2.38, O 2.56", "guest_moves_Å": 3.2, "film's_largest_move_Å": 2.5, "lesser_sites_passed": 6}, {"top_eV": 3.64, "neighbours_at_the_top_Å": "O 1.97, O 1.97, O 2.00", "next_site_eV": 1.9, "neighbours_there_Å": "O 2.03, O 2.10, O 2.15, O 2.20, O 2.23", "guest_moves_Å": 3.2, "film's_largest_move_Å": 1.4, "lesser_sites_passed": 4}, {"top_eV": 2.54, "neighbours_at_the_top_Å": "O 1.98, O 2.00, O 2.05, O 2.52, O 2.78", "next_site_eV": 1.24, "neighbours_there_Å": "O 2.01, O 2.16, O 2.18, O 2.18, O 2.27, O 2.31", "guest_moves_Å": 1.8, "film's_largest_move_Å": 0.9, "lesser_sites_passed": 1}, {"top_eV": 3.59, "neighbours_at_the_top_Å": "O 2.06, O 2.07, O 2.11, O 2.30, O 2.76, O 2.85", "next_site_eV": 1.62, "neighbours_there_Å": "O 2.04, O 2.18, O 2.20, O 2.26, O 2.33, O 2.59", "guest_moves_Å": 4.1, "film's_largest_move_Å": 3.4, "lesser_sites_passed": 5}], "film's_bonds_changed_at_the_end": {"broken": {"Ca–O": 10, "Mg–O": 2}, "made": {"Ca–O": 14, "Mg–O": 2}}, "lasting_change_in_the_film_eV": 0.41}}, "cell 2": {"search": "13 paths that a learned potential proposed, 887 pulls (102 of them drawing together atoms of the film that had lost a bond) and 22 bands met 402 sites and 71 converged saddles, in 39,800 force calls, of which the last 7,795 gained little or nothing. It had gone on from a lower site that was found after it first ended.", "barrier_eV": {"r²SCAN": 3.25, "r²SCAN+rVV10": 3.26, "PBEsol": 3.01, "HSE06": 3.33, "DD-PBE0": 3.48}, "r²SCAN": {"lowest_site": {"film's_bonds_changed": {"broken": {"Ca–O": 9, "Mg–O": 7, "Si–O": 3}, "made": {"Ca–O": 7, "Mg–O": 11, "Si–O": 2}}, "neighbours_Å": "O 2.17, O 2.19, O 2.20, O 2.21, O 2.22, O 2.23, O 2.35", "guest's_Bader_charge_e": 2.07, "cell's_moment_μB": 2.0, "guest's_Hirshfeld_moment_μB": 1.57, "highest_filled_level": {"over_the_film's_valence_edge_eV": 2.01, "share_on_the_guest": 0.7}, "film's_strain_energy_eV": 5.85, "atoms_within_3.6_Å_of_the_guest_xyz": "O 0.89 0.56 1.90; O -1.76 1.07 0.76; O 0.70 2.08 -0.19; O -0.75 -1.58 1.35; O -1.10 -1.58 -1.11; O -1.12 0.99 -1.65; O 1.79 -1.14 -1.01; Si -1.66 -2.33 0.22; Si -2.45 1.51 -0.68; Mg -0.23 2.47 1.62; Mg 0.67 -2.14 -2.42; Si -0.61 0.66 -3.18; Ca 3.09 0.33 1.42; Ca -2.18 -0.28 2.75; Si 0.51 0.60 3.51"}, "highest_top": {"distance_from_the_lowest_site_Å": 6.2, "film's_bonds_changed_since_then": {"broken": {"Ca–O": 12, "Mg–O": 5}, "made": {"Ca–O": 10, "Mg–O": 5}}, "neighbours_Å": "O 1.99, O 2.00, O 2.08, O 2.26, O 2.77, Ca 2.87", "guest's_Bader_charge_e": 2.01, "cell's_moment_μB": 2.0, "guest's_Hirshfeld_moment_μB": 1.55, "highest_filled_level": {"over_the_film's_valence_edge_eV": 0.55, "share_on_the_guest": 0.68}, "lowest_empty_level": {"over_the_film's_valence_edge_eV": 1.86, "share_on_the_guest": 0.68}, "film's_strain_energy_eV": 6.73, "atoms_within_3.6_Å_of_the_guest_xyz": "O -0.43 -1.92 -0.29; O 0.34 -0.13 1.97; O -0.56 0.66 -1.89; O 0.01 2.23 0.36; O 1.75 -0.89 -1.95; Ca 2.05 1.89 -0.69; Si -1.55 2.57 0.66; Si -0.56 -3.05 0.89; Ca -1.49 -1.74 -2.33; Si 0.70 -1.42 2.87; Si -1.56 1.93 -2.14; O -2.08 1.79 1.93; O -2.35 2.36 -0.76; O -3.17 -0.55 -1.15; O 0.75 -2.75 1.94"}, "hops": [{"top_eV": 2.62, "top_is": "the highest point of a pull or a band, as no saddle converged", "neighbours_at_the_top_Å": "O 2.00, O 2.07, O 2.14, O 2.21, O 2.38, O 2.54, O 2.87", "next_site_eV": 1.97, "neighbours_there_Å": "O 2.03, O 2.06, O 2.17, O 2.27, O 2.33, O 2.39, O 2.60", "guest_moves_Å": 1.7, "film's_largest_move_Å": 2.3, "lesser_sites_passed": 1}, {"top_eV": 2.62, "neighbours_at_the_top_Å": "O 1.96, O 2.02, O 2.08, O 2.12, O 2.85, O 2.87", "next_site_eV": 1.61, "neighbours_there_Å": "O 2.04, O 2.05, O 2.15, O 2.22, O 2.23, O 2.49", "guest_moves_Å": 1.4, "film's_largest_move_Å": 1.4}, {"top_eV": 2.33, "neighbours_at_the_top_Å": "O 2.05, O 2.06, O 2.07, O 2.12, O 2.44", "next_site_eV": 1.78, "neighbours_there_Å": "O 2.08, O 2.08, O 2.12, O 2.17, O 2.33, O 2.43", "guest_moves_Å": 1.2, "film's_largest_move_Å": 0.8}, {"top_eV": 3.25, "neighbours_at_the_top_Å": "O 1.99, O 2.00, O 2.08, O 2.26, O 2.77, Ca 2.87", "next_site_eV": 0.8, "neighbours_there_Å": "O 2.05, O 2.15, O 2.17, O 2.27, O 2.27, O 2.30", "guest_moves_Å": 4.3, "film's_largest_move_Å": 3.7, "lesser_sites_passed": 4}, {"top_eV": 2.68, "top_is": "the highest point of a pull or a band, as no saddle converged", "neighbours_at_the_top_Å": "O 1.95, O 1.99, O 2.25, O 2.28", "next_site_eV": 1.0, "neighbours_there_Å": "O 2.06, O 2.08, O 2.08, O 2.16, O 2.32", "guest_moves_Å": 1.9, "film's_largest_move_Å": 1.4}, {"top_eV": 3.08, "neighbours_at_the_top_Å": "O 2.11, O 2.11, O 2.13, O 2.15, O 2.19, O 2.84", "next_site_eV": 2.83, "neighbours_there_Å": "O 2.09, O 2.10, O 2.18, O 2.23, O 2.26, O 2.32", "guest_moves_Å": 1.8, "film's_largest_move_Å": 1.5, "lesser_sites_passed": 2}], "film's_bonds_changed_at_the_end": {"broken": {"Ca–O": 15, "Mg–O": 6}, "made": {"Ca–O": 17, "Mg–O": 6}}, "lasting_change_in_the_film_eV": 1.49}}}, "doubts": ["Some of these results are doubtful; see the notes after them."], "notes_on_the_results": {"doubts": ["In cell 2 the guest leaves the film damaged, so a lower way probably exists, which may be a collective one."]}, "run_times": ["further relaxations at one charge, in r²SCAN at the searches' cutoff, in our DFT code, 2 runs (111 atoms): 137 to 162 s each on one H100.", "a stretch of the search for hops, in r²SCAN at the searches' cutoff, in our DFT code, 8 runs (111 atoms): 752 to 4,246 s each on one H100.", "searches for saddles and their ends with a learned potential, and not DFT, 6 runs (111 atoms): 340 to 669 s each on one shared H100.", "saddles from proposed paths, in r²SCAN at the searches' cutoff, in our DFT code, 3 runs (111 atoms): 170 to 255 s each on one H100.", "bands that could complete a lower chain, in r²SCAN at the searches' cutoff, in our DFT code, 3 runs (111 atoms): 50 to 116 s each on one H100.", "single points in r²SCAN, with the search for lower states, in our DFT code, 9 runs (110 to 111 atoms): 123 to 997 s each on 8 vCPUs (AMD EPYC 9755).", "single points in r²SCAN, then r²SCAN+rVV10, then PBEsol, with the search for lower states, in our DFT code, 6 runs (111 atoms): 220 to 528 s each on 8 vCPUs (AMD EPYC 9755).", "single points in HSE06, then DD-PBE0, with the search for lower states, in our DFT code, 6 runs (111 atoms): 35 to 74 s each on one H100.", "relaxations of the film with the guest taken out, in r²SCAN at the searches' cutoff, in our DFT code, 3 runs (110 atoms): 432 to 758 s each on 4 vCPUs (AMD EPYC 9755)."]}